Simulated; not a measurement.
{"formula": "CaVF6", "space_group": "C2/m", "property": "orbital make-up of the electronic states", "method": {"name": "r²SCAN+U (U = 1 eV on V), with Löwdin's projections of the states", "program": "our DFT code", "known_error": "In our tests on eleven compounds of Cr to Ni, VASP's U, which acts on other orbitals than our DFT code's, gave the d states 1 to 9 points more of the valence edge, in one made the lowest empty state another band's, and moved the d states' centre up by up to 0.4 eV and the anion's p down by up to 0.6 in the five where those were compared, while another choice of orbitals often changes a share by 10 to 60% of itself."}, "notes": ["Our DFT code projects the states on free atoms' orbitals, made orthogonal by Löwdin's method, and our own script averages over energy, so counts and shares are approximate.", "A shell's centre is the mean energy of the middle 80% of its filled states, over all its element's atoms, and its marks are the means around their 10% and 90% points. Its count includes its share of the bonds, so a formally empty shell has one too.", "What a shell has below the lowest energy that is counted, as in the 2s bands of N, O and F, is left out, so its count can be short.", "Energies are from the valence-band top, and states are counted down to −12 eV. A shell may have gaps between its marks, so its centre is a mean and needn't be a level. Weight in a distant band can pull a mark far out, and the centre too.", "The U lowers the filled states of the shell that it acts on and raises the empty ones, so these figures depend on its size.", "The shares of the highest filled and the lowest empty state are means over any states that are degenerate with them. Those within 0.3 eV can differ, since a flatter band nearby can outweigh that state.", "The rest of the states lies in shells that aren't named, such as most elements' outer s, or in no orbital, as between the atoms. Most metals' empty p shells aren't projected on, so their neighbours' counts and shares take in part of that weight.", "The empty d shell of Ca is projected on for the shares, and not for the counts.", "The d shell of Ca is wide enough to take in part of the neighbours' states, so its weight in the filled states can be too high.", "The remaining notes are on the crystal's structure and ground state.", "In our tests on five chlorides and bromides, the gap in r²SCAN with a U was up to 1.5 eV too narrow. We have tested no fluoride, whose gap may be several eV too narrow.", "r²SCAN+U can choose the wrong magnetic order, or give one to a crystal that really has none.", "A U can give moments to a compound with one d electron that really has none, as it does the metal SrVO₃, and VO₂, whose ions really pair."], "caution": "The crystal's structure or ground state is in some doubt; see the notes after the results.", "values": {"filled_shells": {"V 3d": {"electrons_per_atom": 2.7, "centre_eV": -4.2, "lower_mark_eV": -6.0, "upper_mark_eV": 0.0}, "F 2p": {"electrons_per_atom": 5.6, "centre_eV": -4.03, "lower_mark_eV": -5.6, "upper_mark_eV": -2.9}}, "shares_within_0.3_eV_of_the_valence_band_top_percent": {"V 3d": 69, "F 2p": 28, "Ca 3d": 1, "the rest": 2}, "shares_within_0.3_eV_of_the_conduction_band_bottom_percent": {"V 3d": 79, "F 2p": 18, "Ca 3d": 1, "the rest": 2}, "shares_of_the_highest_filled_state_percent": {"V 3d": 69, "F 2p": 29, "the rest": 2}, "shares_of_the_lowest_empty_state_percent": {"V 3d": 81, "F 2p": 15, "Ca 3d": 3, "the rest": 2}, "other_spins_edge_below_the_valence_band_top_eV": 2.73, "other_spins_edge_above_the_conduction_band_bottom_eV": 0.72, "top_and_bottom_have_opposite_spins": false}, "structure": {"cell": {"a": 9.692, "b": 5.831, "c": 5.559, "beta": 125.15}, "sites": [["Ca", "2a", 0, 0, 0], ["V", "2d", 0, 0.5, 0.5], ["F", "4i", 0.2748, 0, 0.3705], ["F", "8j", 0.0464, 0.274, 0.767]], "relaxed_in": "r²SCAN+U (U = 1 eV on V)", "starting_structure": "a calculated one from the Open Quantum Materials Database"}, "ground_state": {"method": "r²SCAN+U", "program": "our DFT code", "energy_above_hull_meV_per_atom": 0, "magnetic_order": "ferromagnetic", "kind_of_order_is_decided_in_this_method": false}, "notes_on_the_results": {"notes": ["The remaining notes are on the crystal's structure and ground state.", "The crystal's relaxation moved far from the starting structure.", "The magnetic order is undecided, since the lowest states are too close to rank with confidence.", "The gap depends on the order: in r²SCAN+U and on the same k-points, another state, with opposed spins and no net moment, has a gap that is 0.06 eV wider.", "The electrons with a U may settle in several states, and this is the lowest that a search found in this cell."]}, "run_times": {"this_property": ["Our DFT code, r²SCAN+U single point with density of states, 2 runs (8 atoms, 6×6×6 k-mesh, 12×12×12 k-mesh for the density of states, spin-polarised): 41 to 44 s each on 16 vCPUs (Intel Xeon).", "Of these, the runs added for the analysis of the shells (methods run: r²SCAN+U) used 12 vCPU-minutes.", "Of these, the runs added for the analysis of the band edges (methods run: r²SCAN+U) used 11 vCPU-minutes.", "A calculation may also rest on runs that weren't added for it."]}}